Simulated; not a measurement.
{"formula": "NaNbO3", "space_group": "R3c", "property": "spin–orbit splittings at the band edges", "method": {"name": "r²SCAN with spin–orbit coupling", "program": "dft", "known_error": "In our tests on 11 semiconductors with no atom heavier than tellurium, r²SCAN's split-off energies were typically 5% under the measured ones (in Carrier and Wei, arXiv:cond-mat/0403409), while its gaps are usually too narrow, and its spin splittings have had only one test against measurement (Sakano et al., arXiv:1205.3005)."}, "notes": ["The bands, and so the gap, were made self-consistent with spin–orbit coupling, with no atom moved.", "Coordinates of k are in the reciprocal axes of the conventional cell.", "The remaining notes are on the crystal's structure and ground state.", "In a wide-gap oxide of Ti, V, Nb, Ta, Mo or W, the gap in r²SCAN is typically 0 to 15% below the measured edge of absorption, by our tests."], "values": {"r²SCAN_gap_without_the_coupling_eV": 3.33, "r²SCAN_gap_with_the_coupling_eV": 3.3, "valence_top_at": "Γ", "conduction_bottom_at": "near k = (0, 0.08, 0.1)", "valence_spin_splitting_meV": 0, "valence_spin_splitting_coefficient_α_eV_Å": "under 0.05", "conduction_spin_splitting_meV": 33, "conduction_spin_splitting_coefficient_α_eV_Å": 0.09}, "measured": ["Measured on NaNbO3 (Pbcm): band gap 3.4 eV (photoconductivity).", "Measured on NaNbO3 (Pbcm): band gap 3.28 eV (approximate).", "Measured on NaNbO3 (Pbcm): band gap 3.48 eV."], "structure": {"cell": {"a": 5.488, "c": 13.77}, "sites": [["Na", "6a", 0, 0, 0], ["Nb", "6a", 0, 0, 0.2396], ["O", "18b", 0.0988, 0.3366, 0.3066]], "relaxed_in": "r²SCAN", "starting_structure": "a measured one from the Crystallography Open Database"}, "ground_state": {"method": "r²SCAN", "program": "dft", "energy_above_hull_meV_per_atom": 0, "magnetic_order": "none"}, "notes_on_the_results": {"notes": ["Without the coupling, the valence edge at Γ has three levels within 114 meV. With it, the second pair of levels there lies 12 meV lower than the first, and the third 122 meV lower. The closest fit to one threefold level has a split-off energy of 19 meV. That doesn't count as a value, since unrelated levels can fit so small an energy by chance.", "Without the coupling, the conduction edge isn't a threefold level that lies clear of the other bands, so it gets no split-off energy.", "Spins at the valence edge: the band's two branches lie within 1 meV of each other. Near Γ they have no splitting that is linear in k, or one with a coefficient under 0.05 eV Å.", "Spins at the conduction edge: the band's two branches lie 33 meV apart. The edge lies 0.120 Å⁻¹ from Γ, where time reversal makes them meet, and 2.4 meV lower than the band there. Near Γ they part by 2αk, with a linear coefficient α of 0.09 eV Å along [0 0 1] and next to nothing across it. The two branches carry next to no spin."]}, "run_times": {"this_property": ["r²SCAN+SOC single point with band energies (10 atoms, 108 k-points, with a search for the band edges over many further k-points): 15 s on 16 vCPUs (AMD EPYC)."]}}